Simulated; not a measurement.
{"title": "The residual resistivity of NiAl (CsCl type) with Zr on sites of Al, 2.8 for each 100 of all its sites, which is 6% of its Al sites", "composition, at.%": {"Ni": 50.0, "Al": 47.2, "Zr": 2.8}, "the perfect crystal": "NiAl (CsCl type), Pm-3m (221)", "series": ["The residual resistivity of NiAl (CsCl type) with Zr on sites of Al", "The residual resistivity of NiAl (CsCl type) with defects, about 3 for each 100 of all the crystal's sites", "The residual resistivity of aluminides with Zr on sites of Al, about 3 for each 100 of all the crystal's sites"], "method": "The Kubo–Greenwood formula, summed by our own script on the levels and velocities of plane-wave PAW DFT in VASP 6.6.1, in r²SCAN, PBEsol and LDA, all on structures that PBEsol relaxed at 400 eV on 2×2×2 k-points. Each method has one self-consistent run on each cell, on 8 other inequivalent k-points, at 400 eV, with a Gaussian smearing of 0.1 eV and the PBE PAW datasets Al, Ni and Zr_sv. These cells have no spin, since PBEsol, begun with parallel moments, had kept none over 0.15 μB by the end of its relaxation, though its iterations can lose weak ones. A periodic cell conducts perfectly by itself, so each one's conductivity, as a mean over directions, was summed with an added scattering rate η of 0.1 to 0.5 eV (a Lorentzian's half width), and fitted to 1/(ρ + aη) + cη. The result is the cells' mean ρ, and the extrapolation is our own. The atoms are at rest, so it leaves out phonons, as well as grain boundaries, surfaces, spin–orbit coupling and localisation beyond the cell.", "structures found by": "Three supercells of different shapes each had 106 Ni and 106 Al sites. In each, 6 random Al atoms were replaced by Zr. Each cell was shaken and relaxed on the learned potential PET-MAD, and PBEsol then relaxed its atoms and its cell. The disorder is frozen in, and wasn't annealed. We didn't calculate whether the crystal would hold so much, or would hold it in this form, so a real film may instead have other defects, clusters or a second phase.", "our tests": "We compared about 680 of our results with about 3 defects for each 100 sites, in PBEsol, with the dilute limit by another method and program, which they needn't match exactly. In hosts with ample carriers, about 530 defects with no spin gave a median of 0.99 times that limit, with four fifths between 0.78 and 1.22 times, and all between 0.3 and 2.5. Another 70 weak scatterers, whose limit is under 5 µΩ·cm, gave 0.8 to 2.3 times, and 34 that were run with spin 0.2 to 1.9. In semimetals and other hosts with few carriers, 46 gave 0.1 to 3.3 times. That leaves out the cases that we call unresolved and ten whose guests lay in another place, and no larger amount was compared. The functionals share these errors, so their spread is no bound on them.", "lab check": "This method narrowly passed its lab check on crystals. r²SCAN (or PBEsol, for three with moments) was off by a factor of 1.32 on average, where our limit for passing is 1.35, against the measured residual resistivities of 21 crystals with 2 to 26% of vacancies or solutes. It gave 0.6 to 1.3 times the measured value, but 3.5 times for one nitride whose perfect crystal is unstable. It put in the right order all ten pairs that differ only in amount, and whose measured values differ by over 20%. None had interstitials or exchanged atoms, and none was of NiAl, TiN, Ru, Mo, Rh or Ir.", "results": {"r²SCAN": {"the residual resistivity, in µΩ·cm": 24.5, "the same from each cell alone, µΩ·cm": [26.4, 23.5, 23.5], "the same from η of 0.2 to 0.6 eV, µΩ·cm": 27.1, "the same for the perfect crystal, which should give zero, µΩ·cm": 0.3, "states at the Fermi level, per eV and atom": 0.38, "the perfect crystal's states there": 0.38}, "PBEsol": {"the residual resistivity, in µΩ·cm": 25.3, "the same from each cell alone, µΩ·cm": [26.9, 24.5, 24.5], "the same from η of 0.2 to 0.6 eV, µΩ·cm": 27.9, "the same for the perfect crystal, which should give zero, µΩ·cm": 0.3, "states at the Fermi level, per eV and atom": 0.39, "the perfect crystal's states there": 0.39}, "LDA": {"the residual resistivity, in µΩ·cm": 25.7, "the same from each cell alone, µΩ·cm": [27.3, 24.9, 24.8], "the same from η of 0.2 to 0.6 eV, µΩ·cm": 28.2, "the same for the perfect crystal, which should give zero, µΩ·cm": 0.3, "states at the Fermi level, per eV and atom": 0.39, "the perfect crystal's states there": 0.39}}, "the methods' range, as % of their mean": 5, "the resistivity over the number of defects for each 100 of all the sites, µΩ·cm": {"r²SCAN": 8.7, "PBEsol": 8.9, "LDA": 9.1}, "each element's rough share of the states at the Fermi level within the atoms' spheres, in r²SCAN, %": {"Ni": 88, "Al": 8, "Zr": 4}, "the relaxed cells, in PBEsol": {"density, g/cm³": 6.19, "the perfect crystal's density, g/cm³": 6.1, "swelling over the perfect crystal with as many sites, % by volume (unsure by 0.5 points or more)": 2.7, "the largest principal strain of any cell against the perfect crystal, at equal volumes, % (unsure by up to 2 points)": 0.3, "rms move of the atoms from their sites, Å": 0.06, "shortest and typical distance from an atom of the first element to the nearest of the second, Å": {"Zr–Zr": [2.98, 4.5], "Zr–Al": [2.83, 2.9], "Zr–Ni": [2.53, 2.55], "Al–Al": [2.75, 2.84], "Al–Ni": [2.42, 2.46], "Ni–Ni": [2.71, 2.82]}}, "the first cell": {"vectors, Å": [[0.001, -11.552, 5.762], [2.887, -5.767, -11.506], [14.432, 2.884, 2.876]], "atoms, Å": [["Al", 4.28, -10.17, -7.24], ["Al", 4.31, -15.84, -4.31], ["Al", 4.3, -12.97, -4.31], ["Al", 4.3, -12.99, -1.41], ["Al", 4.27, -10.12, -4.31], ["Al", 4.3, -10.14, -1.38], ["Al", 4.31, -10.11, 1.47], ["Al", 4.29, -10.08, 4.33], ["Al", 4.26, -7.23, -4.27], ["Al", 4.31, -7.23, -1.39], ["Al", 4.31, -7.21, 1.43], ["Al", 4.32, -7.21, 4.29], ["Al", 4.3, -4.25, -7.2], ["Al", 4.35, -4.31, -4.28], ["Al", 4.3, -4.32, -1.4], ["Al", 4.33, -4.36, 1.42], ["Al", 7.24, -10.13, -7.27], ["Al", 4.29, -13.01, 1.46], ["Al", 4.32, -1.42, -1.4], ["Al", 4.29, -1.47, 1.44], ["Al", 7.24, -15.82, -4.34], ["Al", 7.18, -13.01, -4.32], ["Al", 7.21, -12.97, -1.41], ["Al", 7.22, -10.11, -1.36], ["Al", 7.22, -10.11, 1.41], ["Al", 7.26, -7.22, -7.25], ["Al", 7.21, -7.24, -1.38], ["Al", 7.24, -7.24, 1.42], ["Al", 7.26, -7.19, 4.27], ["Al", 10.13, -12.97, -4.31], ["Al", 7.19, -4.3, -7.2], ["Al", 7.23, -4.27, -4.28], ["Al", 7.23, -4.33, -1.43], ["Al", 7.24, -4.35, 1.41], ["Al", 7.25, -4.35, 4.27], ["Al", 7.21, -12.98, 1.49], ["Al", 7.24, -1.49, -1.43], ["Al", 7.24, -1.44, 1.42], ["Al", 10.13, -7.25, -7.23], ["Al", 7.24, -10.09, 7.18], ["Al", 10.16, -12.96, -1.4], ["Al", 10.17, -10.1, -4.32], ["Al", 10.14, -10.12, -1.41], ["Al", 10.13, -10.11, 1.45], ["Al", 10.16, -10.1, 4.32], ["Al", 10.15, -7.23, -4.32], ["Al", 10.14, -7.21, -1.42], ["Al", 10.14, -7.21, 1.42], ["Al", 10.12, -7.22, 4.3], ["Al", 13.03, -12.93, -4.32], ["Al", 10.12, -4.35, -4.27], ["Al", 10.14, -4.33, -1.43], ["Al", 10.13, -4.35, 1.42], ["Al", 10.11, -4.35, 4.29], ["Al", 10.15, -1.46, -4.31], ["Al", 10.14, -1.46, -1.43], ["Al", 10.15, -1.49, 1.42], ["Al", 13.01, -7.23, -7.21], ["Al", 10.11, 1.46, 1.44], ["Al", 13.01, -12.97, -1.42], ["Al", 13.0, -10.1, -4.32], ["Al", 13.0, -10.1, -1.43], ["Al", 12.99, -10.08, 1.44], ["Al", 12.98, -10.09, 4.34], ["Al", 13.01, -7.25, -4.31], ["Al", 13.01, -7.23, -1.43], ["Al", 12.99, -7.22, 1.45], ["Al", 12.98, -7.22, 4.33], ["Al", 12.98, -7.19, 7.2], ["Al", 13.05, -4.33, -7.2], ["Al", 12.99, -4.36, -4.33], ["Al", 13.0, -4.35, -1.44], ["Al", 12.98, -4.37, 1.46], ["Al", 12.97, -4.36, 4.31], ["Al", 15.86, -10.11, -4.32], ["Al", 13.03, -1.42, -4.29], ["Al", 12.95, -1.44, -1.42], ["Al", 12.99, -1.46, 1.44], ["Al", 12.96, -1.47, 4.29], ["Al", 12.96, 1.48, 1.47], ["Al", 15.86, -4.31, -7.19], ["Al", 15.85, -12.95, -1.44], ["Al", 15.86, -10.09, -1.43], ["Al", 15.86, -10.09, 1.46], ["Al", 1.42, -12.94, 1.48], ["Al", 15.86, -7.24, -4.33], ["Al", 15.86, -7.23, -1.42], ["Al", 1.43, -10.12, -1.41], ["Al", 1.42, -10.11, 1.47], ["Al", 1.43, -10.09, 4.32], ["Al", 15.83, -4.33, -4.32], ["Al", 15.87, -4.38, -1.42], ["Al", 1.43, -7.24, -1.41], ["Al", 1.41, -7.23, 1.44], ["Al", 4.28, -13.0, -7.22], ["Al", 15.87, -1.42, -4.35], ["Al", 1.41, -4.32, -1.37], ["Al", 1.41, -4.35, 1.43], ["Al", 1.42, -1.42, -1.41], ["Al", 4.31, -7.2, -10.12], ["Ni", 14.37, -2.92, 5.72], ["Ni", 17.3, -14.39, -2.87], ["Ni", 2.87, -14.41, -5.74], ["Ni", 2.87, -14.39, -2.88], ["Ni", 2.84, -11.56, -5.76], ["Ni", 2.86, -11.56, -2.85], ["Ni", 2.86, -11.54, 0.03], ["Ni", 2.87, -11.54, 2.91], ["Ni", 2.82, -8.7, -8.69], ["Ni", 2.82, -8.71, -5.76], ["Ni", 2.85, -8.7, -2.82], ["Ni", 2.86, -8.68, 0.03], ["Ni", 2.86, -8.65, 2.87], ["Ni", 2.85, -5.71, -8.69], ["Ni", 2.88, -5.75, -5.75], ["Ni", 2.88, -5.8, -2.78], ["Ni", 2.86, -5.79, 0.03], ["Ni", 2.87, -5.8, 2.83], ["Ni", 2.88, -2.83, -5.76], ["Ni", 2.9, -2.83, -2.79], ["Ni", 2.87, -2.88, 0.01], ["Ni", 2.87, 0.03, 0.01], ["Ni", 5.73, -14.4, -5.76], ["Ni", 5.76, -14.39, -2.87], ["Ni", 5.71, -11.6, -5.81], ["Ni", 5.71, -11.59, -2.8], ["Ni", 5.74, -11.58, 0.04], ["Ni", 5.71, -11.6, 2.87], ["Ni", 5.78, -8.72, -8.71], ["Ni", 5.74, -8.79, -5.82], ["Ni", 5.69, -8.7, -2.77], ["Ni", 5.74, -8.67, 0.04], ["Ni", 5.74, -8.62, 2.83], ["Ni", 5.76, -8.58, 5.75], ["Ni", 5.79, -5.69, -8.7], ["Ni", 5.76, -5.64, -5.75], ["Ni", 5.71, -5.75, -2.79], ["Ni", 5.77, -5.77, 0.01], ["Ni", 5.8, -5.79, 2.82], ["Ni", 5.77, -2.84, -5.73], ["Ni", 5.75, -2.87, -2.82], ["Ni", 5.77, -2.9, 0.01], ["Ni", 5.8, -2.91, 2.81], ["Ni", 5.74, -0.05, 0.03], ["Ni", 8.64, -14.35, -2.89], ["Ni", 8.73, -11.58, -5.81], ["Ni", 8.72, -11.59, -2.8], ["Ni", 8.7, -11.57, 0.04], ["Ni", 8.74, -11.6, 2.86], ["Ni", 8.73, -8.7, -5.82], ["Ni", 8.74, -8.67, -2.8], ["Ni", 8.71, -8.66, 0.02], ["Ni", 8.73, -8.63, 2.83], ["Ni", 8.72, -8.6, 5.78], ["Ni", 8.63, -5.78, -8.71], ["Ni", 8.67, -5.77, -5.76], ["Ni", 8.71, -5.77, -2.82], ["Ni", 8.68, -5.78, 0.0], ["Ni", 8.69, -5.78, 2.83], ["Ni", 8.64, -2.82, -5.72], ["Ni", 8.7, -2.89, -2.86], ["Ni", 8.69, -2.91, 0.0], ["Ni", 8.69, -2.91, 2.83], ["Ni", 8.74, -0.05, 0.02], ["Ni", 11.63, -14.36, -2.91], ["Ni", 11.58, -11.53, -5.77], ["Ni", 11.58, -11.54, -2.86], ["Ni", 11.59, -11.54, 0.03], ["Ni", 11.57, -11.54, 2.87], ["Ni", 11.59, -8.67, -5.78], ["Ni", 11.58, -8.67, -2.84], ["Ni", 11.57, -8.66, 0.0], ["Ni", 11.56, -8.65, 2.87], ["Ni", 11.55, -8.65, 5.78], ["Ni", 11.63, -5.82, -8.68], ["Ni", 11.61, -5.82, -5.74], ["Ni", 11.58, -5.8, -2.87], ["Ni", 11.58, -5.78, 0.0], ["Ni", 11.55, -5.79, 2.87], ["Ni", 11.55, -5.77, 5.74], ["Ni", 11.62, -2.85, -5.71], ["Ni", 11.57, -2.9, -2.88], ["Ni", 11.57, -2.92, 0.0], ["Ni", 11.55, -2.91, 2.86], ["Ni", 11.56, 0.01, 0.02], ["Ni", 11.56, -0.01, 2.86], ["Ni", 14.44, -14.4, -2.87], ["Ni", 14.44, -11.52, -2.86], ["Ni", 14.42, -11.51, 0.01], ["Ni", 14.39, -11.49, 2.86], ["Ni", 14.43, -8.67, -5.78], ["Ni", 14.44, -8.67, -2.87], ["Ni", 14.42, -8.66, 0.01], ["Ni", 14.42, -8.65, 2.89], ["Ni", 14.41, -8.64, 5.79], ["Ni", 14.44, -5.8, -5.77], ["Ni", 14.42, -5.8, -2.88], ["Ni", 14.43, -5.8, 0.03], ["Ni", 14.43, -5.8, 2.89], ["Ni", 14.41, -5.78, 5.76], ["Ni", 14.43, -2.87, -5.76], ["Ni", 14.38, -2.93, -2.9], ["Ni", 14.39, -2.95, 0.06], ["Ni", 14.4, -2.92, 2.89], ["Ni", 14.36, 0.06, 0.07], ["Ni", 14.38, 0.0, 2.88], ["Zr", 4.34, -7.21, -7.23], ["Zr", 7.23, -10.18, -4.29], ["Zr", 7.23, -10.12, 4.31], ["Zr", 7.17, -7.2, -4.3], ["Zr", 10.14, -4.31, -7.21], ["Zr", 1.41, -4.31, -4.27]]}, "run_times": ["relaxations with the learned potential PET-MAD, and not DFT, 4 runs (212 atoms): 30 to 34 s each on 4 vCPUs (AMD EPYC).", "PBEsol test for moments, in VASP, 4 runs (212 atoms): 1,815 to 2,512 s each on 32 vCPUs (AMD EPYC, Intel Xeon).", "PBEsol relaxation, in VASP, 6 runs (212 atoms): 535 to 6,175 s each on 32 vCPUs (AMD EPYC, Intel Xeon).", "r²SCAN single point with optical matrix elements, in VASP, 6 runs (212 atoms): 2,941 to 4,416 s each on 32 vCPUs (AMD EPYC, Intel Xeon).", "PBEsol single point with optical matrix elements, in VASP, 6 runs (212 atoms): 1,605 to 3,087 s each on 32 vCPUs (AMD EPYC, Intel Xeon).", "LDA single point with optical matrix elements, in VASP, 6 runs (212 atoms): 1,559 to 3,003 s each on 32 vCPUs (AMD EPYC, Intel Xeon)."]}